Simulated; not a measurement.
{"formula": "Ca2Ta2O7", "space_group": "C2/m", "property": "point defect", "of": {"defect": "Nd on Ca's site"}, "method": {"name": "HSE06 supercell at one k-point, with the atoms held where r²SCAN left them after a search in PBEsol, and corrected for its size, with the 4f electrons of Nd held in the core, as many as Nd³⁺ has", "program": "VASP 6.6.1, with our DFT code for the band gap and the permittivities, and pydefect 0.10.1 for the correction", "known_error": "This sort of defect wasn't checked systematically, but donors' levels deeper than 0.1 eV were 0.3 eV from measured ones on average, and anion vacancies' 0.5 eV; any level at which the 4f shell of Nd gains or loses an electron is missing, and so is any charge that needs one."}, "notes": ["Charges from +1 to −1 were calculated, in a supercell of 66 atoms whose images lie 9.7 Å apart. There, at one mean-value k-point, away from Γ, VASP relaxed eleven defect structures with PBEsol, and then, with r²SCAN, the best at each charge that the defect held. A relaxation stops, often at its first step in the second functional, once it is predicted to gain under 4 meV more in the first or 8 meV in the second, and that gain is counted. One that runs out of steps may have up to 50 meV left. The size correction (after Kumagai and Oba) uses a static permittivity of 6.7 to 14.2 by axis.", "The 4f electrons of Nd are held in the core, so any band edge, level or trapping that they would bring is left out.", "This Nd has its usual valence at a charge of +1, so at −1 the last electrons may be trapped on the host's atoms beside it. Only the nearest neighbours are listed, so longer bonds may be left out.", "In such a compound of Ta, HSE06's gap may be too wide as well as too narrow, and the levels' depths err with it.", "The remaining notes are on the crystal's structure and ground state.", "In a wide-gap oxide of Ti, V, Nb, Ta, Mo or W, the gap in r²SCAN is typically 0 to 15% below the measured edge of absorption, by our tests."], "caution": "The crystal's structure or ground state is in some doubt; see the notes after the results.", "values": {"host_band_gap_eV": 6.25, "stable_charges": [1, -1], "further_charges_may_be_stable": true, "transition_levels": [{"charges": "+1/-1", "above_valence_band_eV": 5.58, "below_conduction_band_eV": 0.67}]}, "structure": {"cell": {"a": 6.709, "b": 9.698, "c": 5.514, "beta": 100.68}, "sites": [["Ca", "4g", 0, 0.3122, 0], ["Ta", "4i", 0.255, 0, 0.3906], ["O", "2c", 0, 0, 0.5], ["O", "4i", 0.4345, 0, 0.707], ["O", "8j", 0.2265, 0.1588, 0.2055]], "relaxed_in": "r²SCAN", "starting_structure": "a calculated one from the Alexandria database"}, "ground_state": {"method": "r²SCAN", "program": "our DFT code", "energy_above_hull_meV_per_atom": 58, "magnetic_order": "none"}, "notes_on_the_results": {"notes": ["VASP then ran HSE06 on four of the defect's structures and on the perfect cell, with the atoms held. Those are the states that were stable in r²SCAN or might become so, and the hybrid hasn't tested any other charge. The valence-band top is the perfect cell's highest level, moved by r²SCAN's step from its k-point to the true top, and the gap of 6.2 eV is HSE06's by our DFT code. These values leave out spin–orbit coupling, which narrows the ground state's gap by 0.05 eV.", "As the Fermi level rises through the gap, the defect's charge goes from +1 to −1. (+1/−1) lies 5.58 eV above the valence-band top and 0.67 eV below the conduction-band bottom. It takes more than one electron at once, but there the charge 0 lies 0.02 eV higher, so near that a negative U isn't shown.", "Counting from the valence-band top, the study from r²SCAN's energies, in the same gap, has (+1/0) at 5.07 eV; (0/−1) unsettled at 5.91 eV. That study's energy at a charge of 0 isn't plain r²SCAN's, whose self-interaction tends to spread a carrier. The trapped electron's energy is taken from its orbital, as calculated in the same structure without that carrier.", "At a charge of +1, it has 6 O at 2.28 to 2.40 Å, where Ca had 6 O at 2.27 to 2.42 Å. At a charge of −1, it has 6 O at 2.28 to 2.43 Å, where Ca had 6 O at 2.27 to 2.42 Å.", "With self-interaction taken out, the study in r²SCAN traps an electron 1.18 eV from the conduction-band bottom, at a charge of 0. Methods can differ by half an eV or more on such a carrier, even on one structure.", "The remaining notes are on the crystal's structure and ground state.", "The crystal lies 58 meV per atom above another structure of this formula, one built by analogy with a form of Ca₂Nb₂O₇, in space group P2_1.", "Another structure of this formula, a measured one (COD 1001177) in space group Fd-3m, lies 42 meV per atom below the crystal."]}, "run_times": {"this_property": ["Our DFT code, r²SCAN single point (11 atoms, 60 k-points): 6 s on 4 vCPUs (AMD EPYC).", "Our DFT code, HSE06 single point with band energies (11 atoms, 30 k-points, bands at 7 k-points): 57 s on 16 vCPUs (AMD EPYC).", "Our DFT code, r²SCAN single point with band energies (11 atoms, 135 k-points, bands at 4 k-points): 7 s on 4 vCPUs (AMD EPYC).", "Our DFT code, r²SCAN DFPT Γ-point phonons, permittivity and Born charges with their ground state (11 atoms, 60 k-points, further k-points of its own for the field's response): 20 s on 16 vCPUs (AMD EPYC).", "pydefect, finite-size charge corrections, 19 runs: 2 to 5 s each on 4 vCPUs (AMD EPYC), summing to 52 s.", "Its runs, timed or not, include those on the perfect crystal, and the semilocal search for the defect's structures."]}}